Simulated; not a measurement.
{"formula": "SrNi2Rh", "space_group": "R-3m", "property": "orbital make-up of the electronic states", "method": {"name": "r²SCAN, with Löwdin's projections of the states", "program": "our DFT code", "known_error": "In our tests on 61 crystals, our DFT code and VASP agreed within 0.05 eV on a centre and 1 point on a share nine times in ten, but another choice of orbitals often changes a share by 10 to 60% of itself, and typically moves a centre by 0.1 eV, or by 0.3 for an early metal's d and 0.7 for a metal's p."}, "notes": ["Our DFT code projects the states on free atoms' orbitals, made orthogonal by Löwdin's method, and our own script averages over energy, so counts and shares are approximate.", "A shell's centre is the mean energy of the middle 80% of its filled states, over all its element's atoms, and its marks are the means around their 10% and 90% points. Its count includes its share of the bonds, so a formally empty shell has one too.", "Energies are from the Fermi level, and states are counted down to −12 eV. A shell may have gaps between its marks, so its centre is a mean and needn't be a level. Weight in a distant band can pull a mark far out, and the centre too.", "Densities of states are of both spins, and are converged to about 5%, except beside narrow peaks and in dips. Those at the Fermi level are averaged over about 0.1 eV, so beside a steep edge they take in its tail.", "The rest of the states lies in shells that aren't named, such as most elements' outer s, or in no orbital, as between the atoms. Most metals' empty p shells aren't projected on, so their neighbours' counts and shares take in part of that weight.", "The empty d shell of Sr is projected on for the shares, and not for the counts.", "The d shell of Sr is wide enough to take in part of the neighbours' states, so its weight at the Fermi level can be too high."], "caution": "The crystal's structure or ground state is in some doubt; see the notes after the results.", "structure": {"cell": {"a": 4.16, "c": 15.43}, "sites": [["Sr", "3a", 0, 0, 0], ["Ni", "6c", 0, 0, 0.185], ["Rh", "3b", 0, 0, 0.5]], "relaxed_in": "r²SCAN", "starting_structure": "a calculated one from the Alexandria database"}, "values": {"filled_shells": {"Ni 3d": {"electrons_per_atom": 8.9, "centre_eV": -1.77, "lower_mark_eV": -3.6, "upper_mark_eV": -0.6}, "Rh 4d": {"electrons_per_atom": 8.5, "centre_eV": -2.62, "lower_mark_eV": -4.4, "upper_mark_eV": -0.6}}, "states_at_the_fermi_level_per_eV_per_atom": 1.57, "mean_states_per_eV_per_atom_in_ranges_from_the_fermi_level": {"−1.5 to 0 eV": 1.86, "−0.3 to 0 eV": 0.91, "0 to 0.3 eV": 0.92, "0 to 1.5 eV": 0.59}, "shares_at_the_fermi_level_percent": {"Ni 3d": 60, "Rh 4d": 34, "Sr 4d": 2, "the rest": 4}, "states_at_the_fermi_level_per_eV_per_atom_of_its_element": {"Sr 4d": 0.12, "Ni 3d": 1.9, "Rh 4d": 2.15}}, "ground_state": {"method": "r²SCAN", "program": "our DFT code", "energy_above_hull_meV_per_atom": 48, "magnetic_order": "ferromagnetic", "kind_of_order_is_decided_in_this_method": false}, "notes_on_the_results": {"notes": ["Within 1.5 eV of the Fermi level the density of states, per eV and atom and averaged over about 0.1 eV, is highest (2.82) at −1.35 eV. It stays above half of that from −2.68 to −0.53 eV, which reaches beyond those 1.5 eV. Within 1.5 eV of the Fermi level it is lowest (0.39) at +1.20 eV.", "The remaining notes are on the crystal's structure and ground state.", "The magnetic order is undecided, since the lowest states are too close to rank with confidence. DFT often gives a metal weak moments that the real one lacks, so this one's may not be real."]}, "run_times": {"this_property": ["Our DFT code, r²SCAN single point with density of states, 4 runs (4 atoms, 19×19×19 k-mesh for the density of states, spin-polarised): from 30 s (10×10×10 k-mesh) to 64 s (15×15×15 k-mesh) on 16 vCPUs (AMD EPYC), summing to 3.0 min.", "Of these, the runs added for the analysis of the shells (methods run: r²SCAN) used 22 vCPU-minutes.", "Of these, the runs added for the analysis of the Fermi level (methods run: r²SCAN) used 25 vCPU-minutes.", "A calculation may also rest on runs that weren't added for it."]}}